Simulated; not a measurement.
{"formula": "Ag3SF", "space_group": "R3", "property": "lattice thermal conductivity", "of": {"temperature_K": 300}, "method": {"name": "harmonic phonons by finite displacements in r²SCAN", "program": "Our DFT code for the forces and phonopy 4.13 for the interpolation, with our own scripts for the force constants and sums", "known_error": "In our tests of r²SCAN, 11 of 136 crystals with a measured structure had an imaginary mode, and in 7 crystals whose lowest mode was at 20i to 73i cm⁻¹, VASP's lay within 9 cm⁻¹ of it."}, "notes": ["Wavevectors q are in the reciprocal axes of the conventional cell.", "The remaining notes are on the crystal's structure and ground state.", "r²SCAN puts Cu's and Ag's filled d levels too high, so such a compound's gap is typically 0.6 to 1.1 eV too narrow, and can close."], "caution": "Some of these results are doubtful; see the notes after them.", "structure": {"cell": {"a": 6.124, "c": 8.911}, "sites": [["Ag", "9b", 0.0073, 0.2827, 0], ["S", "3a", 0, 0, 0.2002], ["F", "3a", 0, 0, 0.6123]], "relaxed_in": "r²SCAN", "starting_structure": "a calculated one, made by putting other elements into a structure from the Materials Project or the Crystallography Open Database and relaxing it with the learned potential PET-OMat"}, "values": {"conductivity_W_per_m_K": null}, "ground_state": {"method": "r²SCAN", "program": "our DFT code", "energy_above_hull_meV_per_atom": 27, "magnetic_order": "none"}, "notes_on_the_results": {"notes": ["No conductivity was calculated, since the Boltzmann equation needs every phonon to be real.", "There are imaginary modes at 3 of the 9 wavevectors that were calculated. The lowest calculated mode is 13i cm⁻¹ at q = (0, 0, 6/5). It has 94% of its kinetic energy on Ag. Ag moves furthest. So the crystal would probably distort at 0 K, unless zero-point motion prevents it. Heat can make such a structure stable, which harmonic phonons can't show.", "The remaining notes are on the crystal's structure and ground state.", "The crystal's relaxation moved far from the starting structure.", "Another structure of this formula, one from Alexandria in space group P2_1/c, lies 20 meV per atom below the crystal."]}, "run_times": {"this_property": ["Our DFT code, r²SCAN single point, 15 runs (5 atoms): from 29 s (576 k-points) to 44 s (640 k-points) on 4 vCPUs (AMD EPYC), summing to 8.7 min.", "Our DFT code, r²SCAN single point, 106 runs: from 15 s (10 atoms, 288 k-points) to 3.4 min (40 atoms, 98 k-points) on 16 vCPUs (AMD EPYC), summing to 86 min.", "Our DFT code, r²SCAN DFPT permittivity and Born charges with their ground state (5 atoms, 250 k-points, further k-points of its own for the field's response): 22 s on 16 vCPUs (AMD EPYC).", "phonopy, phonon spectrum and thermal properties from given force constants (5 atoms): 2 s on 4 vCPUs (AMD EPYC).", "phonopy, phonon density of states from given force constants (5 atoms): 2 s on 4 vCPUs (AMD EPYC).", "Together these used 24 vCPU-hours."]}}